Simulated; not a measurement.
{"formula": "La5PdSn2", "space_group": "Pbam", "property": "Bader charges", "method": {"name": "r²SCAN, with Bader's analysis of the density", "program": "our DFT code", "known_error": "In our tests on over 100 crystals, our DFT code's and VASP's mean charges of an element differed by 0.01 e in the median, and by about 0.3 e at most, in perchlorates, where our DFT code's match a calculation with all the electrons."}, "notes": ["Sites are numbered by element in the order of the structure's list, and are given only where an element's atoms differ by 0.05 e or more.", "A Bader charge is not an oxidation state: in a salt it's usually smaller, and in an alloy it also counts how the atoms share the space.", "Our own script averages the atoms' charges, and gives any maximum of the density on a bond between two like atoms of a non-metal or metalloid to those atoms.", "Electrons between the atoms, as in an electride, count as an atom's unless the density has a maximum there.", "The values leave out spin–orbit coupling."], "structure": {"cell": {"a": 8.306, "b": 13.043, "c": 4.807}, "sites": [["La", "2a", 0, 0, 0], ["La", "4g", 0.1529, 0.2861, 0], ["La", "4h", 0.1823, 0.5647, 0.5], ["Pd", "2c", 0, 0.5, 0], ["Sn", "4h", 0.0704, 0.8299, 0.5]], "relaxed_in": "r²SCAN", "starting_structure": "a calculated one from the Alexandria database"}, "values": {"mean_charges_e": {"La": 1.17, "Pd": -2.0, "Sn": -1.93}, "charges_of_unlike_sites_e": {"La1": 0.96, "La2": 1.33, "La3": 1.12}, "mean_basin_volumes_Å3": {"La": 27.5, "Pd": 36.1, "Sn": 43.4}}, "ground_state": {"method": "r²SCAN", "program": "our DFT code", "energy_above_hull_meV_per_atom": 0, "magnetic_order": "none"}, "run_times": {"this_property": ["Our DFT code, r²SCAN single point with Bader charges (16 atoms, 180 k-points): 26 s on 16 vCPUs (AMD EPYC)."]}}